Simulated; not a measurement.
{"formula": "Ca2WN3", "space_group": "P-1", "property": "band gap under pressure", "method": {"name": "r²SCAN, from cells of slightly less and more volume with the shape and atoms relaxed, at 0 K", "program": "dft", "known_error": "In our tests of r²SCAN on nine mostly stiff crystals without moments, the gap's dE/d ln V was on average 1.0 eV from the measured one and its dE/dP 7 meV per GPa, though a soft crystal's error per GPa can be many times that."}, "notes": ["The slopes leave out spin–orbit coupling, which can change them.", "The remaining notes are on the crystal's structure and ground state.", "The gap in r²SCAN is typically 20 to 30% too narrow, by our tests."], "caution": "Some of these results are doubtful; see the notes after them.", "values": {"gap_slope_with_pressure_meV_per_GPa": -2.9, "gap_slope_with_log_volume_eV": 0.25, "least_direct_gap_slope_with_log_volume_eV": 0.47, "hydrostatic_bulk_modulus_GPa": 87.7}, "structure": {"cell": {"a": 5.725, "b": 5.878, "c": 6.563, "alpha": 73.29, "beta": 69.71, "gamma": 63.51}, "sites": [["Ca", "2i", 0.0854, 0.195, 0.1843], ["Ca", "2i", 0.3549, 0.5631, 0.279], ["W", "2i", 0.3395, 0.0656, 0.6982], ["N", "2i", 0.0691, 0.3751, 0.7693], ["N", "2i", 0.3168, 0.8863, 0.4863], ["N", "2i", 0.4191, 0.82, 0.9334]], "relaxed_in": "r²SCAN", "starting_structure": "a guess, made by putting other elements into another crystal's structure, and relaxing or resizing it with learned potentials"}, "ground_state": {"method": "r²SCAN", "program": "dft", "energy_above_hull_meV_per_atom": 99, "band_gap_eV": 1.16, "band_gap_with_spin_orbit_eV": 1.17, "magnetic_order": "none"}, "notes_on_the_results": {"notes": ["With 2% less and more volume (steps of 0.02 in ln V), and the shape and atoms relaxed, the pressure changes by +1.90 and −1.61 GPa, which is a bulk modulus of 87.7 GPa. Each 1% of volume changes a by 0.41%, b by 0.16% and c by 0.33%, and the angles too.", "The r²SCAN gap changes by −8 meV when squeezed and by +2 meV when stretched, so dE/d ln V is 0.25 eV and dE/dP is −2.9 meV per GPa. The two sides differ, so that slope is rough.", "The least direct gap changes by −12 meV when squeezed and by +6 meV when stretched, so its dE/d ln V is 0.47 eV and its dE/dP is −5.3 meV per GPa. The two sides differ, so that slope is rough.", "A slope of under 1 eV in the volume is within the method's error, so even its sign is unsure."]}, "run_times": {"this_property": ["r²SCAN relaxation in a fixed cell, 11 runs (12 atoms, 210 k-points): from 12 s (2 steps) to 23 s (6 steps) on 16 vCPUs (AMD EPYC), summing to 3.4 min.", "r²SCAN single point with band energies, 3 runs (12 atoms, 48 k-points, bands at 100 k-points): 8 to 10 s each on 16 vCPUs (AMD EPYC), summing to 26 s.", "Together these used 61 vCPU-minutes."]}}